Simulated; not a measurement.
{"formula": "Y2MgSe4", "space_group": "Fd-3m", "property": "point defect", "of": {"defect": "Fe on Mg's site"}, "method": {"name": "r²SCAN+rVV10 supercell at one k-point, searched from several starting structures in PBEsol, corrected for its size, and set against HSE06's band edges", "program": "VASP 6.6.1, with our DFT code for the band edges and the permittivity, and pydefect 0.10.1 for the correction", "known_error": "Twenty-nine levels of Ti to Cu, nearly all in tetrahedral semiconductors, were 0.2 eV from measured ones on average, but both in gaps of over 3.5 eV were 0.8 too high; formation energies were 0.5 eV off for Schottky and Frenkel pairs, nearly all in halides, and a like calculation of neutral oxygen vacancies was 0.8 eV off."}, "notes": ["Charges from +2 to −2 were calculated, in a supercell of 56 atoms whose images lie 11.6 Å apart. There, at one mean-value k-point, away from Γ, VASP relaxed 25 defect structures with PBEsol, and then, with r²SCAN+rVV10, the best at each charge that the defect held. A relaxation stops, often at its first step in the second functional, once it is predicted to gain under 4 meV more in the first or 8 meV in the second, and that gain is counted. One that runs out of steps may have up to 50 meV left. The size correction (after Kumagai and Oba) uses a static permittivity of 12.1.", "Where Fe has a partly filled d or f shell, its levels are less sure, since r²SCAN misplaces such a shell.", "An electron that might trap itself beside it wasn't sought. Only the nearest neighbours are listed, so longer bonds may be left out.", "The remaining notes are on the crystal's structure and ground state.", "The gap in r²SCAN+rVV10 is typically 20 to 30% too narrow, by our tests."], "caution": "Some of these results are doubtful; see the notes after them.", "values": {"host_band_gap_eV": 2.17, "stable_charges": [1, 0], "transition_levels": [{"charges": "+1/0", "above_valence_band_eV": 0.93, "below_conduction_band_eV": 1.24}], "formation_energy_with_fermi_level_at_valence_band_top_eV": {"+1": -0.36, "0": 0.56, "-1": 2.9}, "formation_energy_with_fermi_level_in_mid_gap_eV": 0.56, "growth_for_these_energies": {"favours_the_defect": "most", "chemical_potentials_from_elements_at_0_K_eV": {"Fe": 0.0, "Mg": -2.18}, "in_equilibrium_with": ["the phases into which the crystal would decompose, in its place", "solid MgSe from the Materials Project", "solid FeSe from the Materials Project"]}, "unpaired_electrons": {"+1": 5, "0": 4}, "capture_of_a_carrier": {"charge_before": 1, "captures": "electron", "zero_phonon_line_eV": 1.24, "relaxation_energy_eV": 0.39, "mean_phonon_energy_meV": 25, "huang_rhys_factor": 15.7, "classical_barrier_to_nonradiative_capture_eV": 0.45, "emission_peak_if_radiative_eV": 0.84, "emission_width_at_300_K_eV": 0.35}}, "structure": {"origin_choice": 2, "cell": {"a": 11.588}, "sites": [["Y", "16c", 0, 0, 0], ["Mg", "8b", 0.375, 0.375, 0.375], ["Se", "32e", 0.2459, 0.2459, 0.2459]], "relaxed_in": "r²SCAN+rVV10", "starting_structure": "a calculated one from the Materials Project"}, "ground_state": {"method": "r²SCAN+rVV10", "program": "our DFT code", "energy_above_hull_meV_per_atom": 7, "magnetic_order": "none"}, "notes_on_the_results": {"notes": ["Aligned by the mean electrostatic potential, HSE06's valence-band top lies 0.29 eV below r²SCAN+rVV10's, and its conduction-band bottom 0.11 eV above r²SCAN+rVV10's, whose gap is 1.77 eV with the supercell's settings. Unless it is said below, a deep level stays put while those edges move, so its depth changes by that edge's shift.", "No negative state was found to be stable in the gap (though the crossing (0/−1) lies only 0.17 eV inside the conduction band).", "At a charge of 0, with four unpaired electrons and 94% of the atoms' spin on one Fe, it has 4 Se at 2.52 Å, where Mg had 4 Se at 2.59 Å. At a charge of +1, with five unpaired electrons and 84% of the atoms' spin on one Fe, it has 4 Se at 2.45 Å, where Mg had 4 Se at 2.59 Å.", "These energies put the crystal 7 meV per atom above its competing phases of other formulas, which is within the functional's error, so it is taken as level with them, which narrows the chemical potentials' range or fixes them.", "At a charge of +1 the defect can capture an electron from the conduction-band bottom, which frees 1.24 eV. The atoms then move, by 1.7 amu^½ Å in mass-weighted distance, and give 0.39 eV to phonons, so the emission peaks at 0.84 eV. Of that relaxation, 0.15 eV is the correction for the cell's size, mostly for the ions' polarisation beyond it. The motion and its forces are only those within the cell. By the forces that set off that motion, the phonons' mean energy is 25 meV, and so the Huang–Rhys factor is 16. That makes the band 0.23 eV wide at half its height in the cold, and 0.35 eV at 300 K. The two states' parabolas cross 0.45 eV up, which is the classical barrier to capture without light. Any error in HSE06's gap passes into these energies. Stiff modes rule the phonons' mean energy, so the Huang–Rhys factor is a lower bound. This isn't the light of a transition within Fe's own d or f shells, which wasn't calculated. In our tests in GaN, this method's emission peaks were 0.15 to 0.9 eV too low.", "With the Fermi level at the valence-band top, the formation energy is 1.58 eV at a charge of +2 and 8.10 eV at −2. By these runs those charges are never stable, and in a larger cell the defect may not keep them.", "With the Fermi level less than 0.36 eV above the valence-band top its energy is below zero, so it would form until it had pushed the Fermi level back."]}, "run_times": {"this_property": ["Our DFT code, r²SCAN single point, 2 runs (14 atoms): 11 s (3×3×3 k-mesh) and 12 s (5×5×5 k-mesh) on 4 vCPUs (AMD EPYC).", "Our DFT code, r²SCAN single point with band energies, 3 runs (14 atoms): from 8 s (3×3×3 k-mesh, bands at 2 k-points) to 14 s (3×3×3 k-mesh, bands at 22 k-points) on 4 vCPUs (AMD EPYC), summing to 35 s.", "Our DFT code, HSE06 single point (14 atoms, 3×3×3 k-mesh): 29 s on 16 vCPUs (AMD EPYC).", "Our DFT code, r²SCAN DFPT Γ-point phonons, permittivity and Born charges with their ground state (14 atoms, 4×4×4 k-mesh, further k-points of its own for the field's response): 64 s on 16 vCPUs (AMD EPYC).", "pydefect, finite-size charge corrections, 28 runs: 2 to 3 s each on 4 vCPUs, summing to 60 s.", "Its runs, timed or not, include those on the perfect crystal, and any on an element, but not those behind its hull of competing phases."]}}